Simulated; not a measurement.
{"formula": "Mg4NbRh5", "space_group": "P4/mmm", "property": "optical response and colour of a metal", "method": {"name": "r²SCAN", "program": "dft", "known_error": "In our tests on 21 metals, its reflectance near 633 nm missed the measured one by 4 percentage points in the median, but by 19 to 28 in copper, TiN and AuAl₂, and in an earlier test by 38 in VN."}, "notes": ["The spectrum is that of independent particles, without local fields or spin–orbit coupling. The free electrons' damping isn't calculated, but taken as 0.1 eV. The transitions between bands are smeared by 0.1 eV, and their lifetimes, which would smooth peaks and dips, are left out.", "A reflectance is a flat surface's at normal incidence, and the colour is that of its mirror reflection in daylight. They and ε are means over polarisations. The film is free-standing and has that mean ε, and the sunlight is AM1.5G. The sphere is far smaller than the wavelength, and a value for a range is a mean over photon energy.", "The lowest plasmon is taken as the first energy at which ε₁ rises through zero with an ε₂ under 2, or under 5 if that zero is sharp. The strongest peak of energy loss can lie far higher. Over 8 eV ε₁ often grazes zero, so the plasmon can be many eV wide, and another zero could have counted. Its energy hasn't been tested against measurement."], "structure": {"cell": {"a": 3.14, "c": 15.351}, "sites": [["Mg", "2g", 0, 0, 0.2079], ["Mg", "2g", 0, 0, 0.4016], ["Nb", "1a", 0, 0, 0], ["Rh", "1d", 0.5, 0.5, 0.5], ["Rh", "2h", 0.5, 0.5, 0.0965], ["Rh", "2h", 0.5, 0.5, 0.3009]], "relaxed_in": "r²SCAN", "starting_structure": "a calculated one from the Open Quantum Materials Database"}, "values": {"unscreened_plasma_energy_of_free_electrons_eV": 4.0, "least_unscreened_plasma_energy_over_polarisations_eV": 3.3, "polarisation_of_plasmon_and_onset": "across c", "lowest_plasmon_eV": 14.68, "interband_onset_eV": null, "reflectance_percent": {"450 nm": 51, "550 nm": 55, "633 nm": 53, "650 nm": 54}, "permittivity_at_633_nm": {"ε1": -1.8, "ε2": 17}, "interband_ε2": {"0.5 eV": 94, "0.75 eV": 54, "1 eV": 31, "1.25 eV": 28, "1.5 eV": 21, "2 eV": 16, "3 eV": 12, "5 eV": 8.4}, "plasmonic_quality_−ε1/ε2_at_633_nm": 0.11, "colour_CIELAB": {"L*": 78, "a*": -3, "b*": 3, "C*": 4}, "sunlight_absorbed_by_an_opaque_piece_percent": 39, "daylight_through_a_10_nm_film_percent": 26, "width_of_hyperbolic_range_eV": 0.0, "absorption_of_a_small_sphere_in_water_um2_per_um3": {"400 to 700 nm": 18, "700 to 1350 nm": 5.7}, "mean_interband_ε2_from_800_to_2500_nm": 41}, "ground_state": {"method": "r²SCAN", "program": "dft", "energy_above_hull_meV_per_atom": 79, "magnetic_order": "none"}, "notes_on_the_results": {"notes": ["The free electrons' plasma energy is 4.00 eV (4.3 across c and 3.3 along c). The plasmon is given for light polarised across c, where the crystal conducts best. That polarisation's ε₁ first rises through zero at 1.95 eV, but with an ε₂ of 16 that is too damped to count as a plasmon. The lowest zero that is sharp, or has little loss, is the plasmon at 14.68 eV.", "Up to 8 eV, the mean ε₂ of the transitions between bands has a local peak of 13 at 4.1 eV. For light polarised across c, the ε₂ of the transitions between bands is already over 1 at 0.3 eV, the lowest energy that is looked at, so no onset is given. A clear window, in which it stays under 1 just above the plasmon, is looked for only where the plasmon lies under 5 eV.", "At 633 nm, by axis, ε is 0.14 + 16i across c and −5.7 + 17i along c. Depending on the polarisation, it reflects 50% across c and 59% along c, a contrast of 9 points.", "The absorption of a small sphere of it in water has no strong, clear peak between 0.5 and 5 eV, but rises to 64 μm² per μm³ by 5 eV. The sphere's plasmon needs ε₁ near −3.5 and a small ε₂.", "From 3.35 eV to 4.21 eV, ε₁ is negative for one polarisation and positive for another, and that is the widest of several such stretches. But to count as hyperbolic it has to be larger in size than ε₂ in both, and no such range is 0.05 eV wide. Within that stretch it comes nearest at 4.12 eV, where ε is −1.9 + 12i across c and 2.7 + 16i along c."]}, "run_times": {"this_property": ["r²SCAN single point with independent-particle optics (10 atoms, 392 k-points, 148 bands, k·p interpolation between the k-points): 1.8 min on 4 vCPUs (AMD EPYC)."]}}